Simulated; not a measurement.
{"formula": "Ca3Ni2Zn9", "space_group": "Immm", "property": "orbital make-up of the electronic states", "method": {"name": "r²SCAN, with Löwdin's projections of the states", "program": "our DFT code", "known_error": "In our tests on 61 crystals, our DFT code and VASP agreed within 0.05 eV on a centre and 1 point on a share nine times in ten, but another choice of orbitals often changes a share by 10 to 60% of itself, and typically moves a centre by 0.1 eV, or by 0.3 for an early metal's d and 0.7 for a metal's p."}, "notes": ["Our DFT code projects the states on free atoms' orbitals, made orthogonal by Löwdin's method, and our own script averages over energy, so counts and shares are approximate.", "A shell's centre is the mean energy of the middle 80% of its filled states, over all its element's atoms, and its marks are the means around their 10% and 90% points. Its count includes its share of the bonds, so a formally empty shell has one too.", "In our tests against measurement (in arXiv:1505.05245 and arXiv:2007.11150), r²SCAN put the d states of Zn and Cd 1.6 to 3.2 eV too high.", "Energies are from the Fermi level, and states are counted down to −12 eV, or −17 for Zn 3d. A shell may have gaps between its marks, so its centre is a mean and needn't be a level. Weight in a distant band can pull a mark far out, and the centre too.", "Densities of states are of both spins, and are converged to about 5%, except beside narrow peaks and in dips. Those at the Fermi level are averaged over about 0.1 eV, so beside a steep edge they take in its tail.", "The empty d shell of Ca is projected on for the shares, and not for the counts.", "The d shell of Ca is wide enough to take in part of the neighbours' states, so its weight at the Fermi level can be too high."], "caution": "Some of these results are doubtful; see the notes after them.", "values": {"filled_shells": {"Ni 3d": {"electrons_per_atom": 9.1, "centre_eV": -1.57, "lower_mark_eV": -2.5, "upper_mark_eV": -0.8}, "Zn 3d": {"electrons_per_atom": 10.0, "centre_eV": -7.45, "lower_mark_eV": -7.9, "upper_mark_eV": -7.0}}, "states_at_the_fermi_level_per_eV_per_atom": 0.44, "mean_states_per_eV_per_atom_in_ranges_from_the_fermi_level": {"−1.5 to 0 eV": 0.75, "−0.3 to 0 eV": 0.43, "0 to 0.3 eV": 0.44, "0 to 1.5 eV": 0.42}, "shares_at_the_fermi_level_percent": {"Ca 3d": 26, "Ni 3d": 19, "Zn 3d": 1, "the rest": 54}, "states_at_the_fermi_level_per_eV_per_atom_of_its_element": {"Ca 3d": 0.54, "Ni 3d": 0.59, "Zn 3d": 0.008}}, "structure": {"cell": {"a": 4.241, "b": 9.131, "c": 12.499}, "sites": [["Ca", "2a", 0, 0, 0], ["Ca", "4i", 0, 0, 0.3065], ["Ni", "4h", 0, 0.1927, 0.5], ["Zn", "2d", 0.5, 0, 0.5], ["Zn", "8l", 0, 0.2812, 0.1161], ["Zn", "8l", 0, 0.3514, 0.3371]], "relaxed_in": "r²SCAN", "starting_structure": "a calculated one from the Alexandria database"}, "ground_state": {"method": "r²SCAN", "program": "our DFT code", "energy_above_hull_meV_per_atom": 50, "magnetic_order": "none"}, "notes_on_the_results": {"notes": ["Within 1.5 eV of the Fermi level the density of states, per eV and atom and averaged over about 0.1 eV, is highest (1.82) at −1.40 eV. It stays above half of that from −1.93 to −1.18 eV, which reaches beyond those 1.5 eV. Within 1.5 eV of the Fermi level it is lowest (0.35) at +1.25 eV.", "The rest of the states lies in shells that aren't named, such as most elements' outer s, or in no orbital, as between the atoms. At the Fermi level it is so large that the named shells are a poor description. Most metals' empty p shells aren't projected on, so their neighbours' counts and shares take in part of that weight."]}, "run_times": {"this_property": ["Our DFT code, r²SCAN single point with density of states, 2 runs (14 atoms, 9×9×9 k-mesh, 17×17×17 k-mesh for the density of states): 99 s to 1.8 min each on 16 vCPUs (AMD EPYC).", "Of these, the runs added for the analysis of the shells (methods run: r²SCAN) used 28 vCPU-minutes.", "Of these, the runs added for the analysis of the Fermi level (methods run: r²SCAN) used 26 vCPU-minutes.", "A calculation may also rest on runs that weren't added for it."]}}